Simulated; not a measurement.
{"formula": "Ta3V7Si6", "space_group": "P-62m", "property": "orbital make-up of the electronic states", "method": {"name": "r²SCAN, with Löwdin's projections of the states", "program": "our DFT code", "known_error": "In our tests on 61 crystals, our DFT code and VASP agreed within 0.05 eV on a centre and 1 point on a share nine times in ten, but another choice of orbitals often changes a share by 10 to 60% of itself, and typically moves a centre by 0.1 eV, or by 0.3 for an early metal's d and 0.7 for a metal's p."}, "notes": ["Our DFT code projects the states on free atoms' orbitals, made orthogonal by Löwdin's method, and our own script averages over energy, so counts and shares are approximate.", "A shell's centre is the mean energy of the middle 80% of its filled states, over all its element's atoms, and its marks are the means around their 10% and 90% points. Its count includes its share of the bonds, so a formally empty shell has one too.", "Energies are from the Fermi level, and states are counted down to −17 eV. A shell may have gaps between its marks, so its centre is a mean and needn't be a level. Weight in a distant band can pull a mark far out, and the centre too.", "Densities of states are of both spins, and are converged to about 5%, except beside narrow peaks and in dips. Those at the Fermi level are averaged over about 0.1 eV, so beside a steep edge they take in its tail.", "The rest of the states lies in shells that aren't named, such as most elements' outer s, or in no orbital, as between the atoms. Most metals' empty p shells aren't projected on, so their neighbours' counts and shares take in part of that weight.", "These states are calculated without spin–orbit coupling, which would split Ta 5d.", "The remaining notes are on the crystal's structure and ground state.", "r²SCAN can give a metal moments that are too large, or that the real one lacks, and can choose the wrong order."], "values": {"filled_shells": {"Ta 5d": {"electrons_per_atom": 4.2, "centre_eV": -2.67, "lower_mark_eV": -6.3, "upper_mark_eV": -0.7}, "V 3d": {"electrons_per_atom": 4.0, "centre_eV": -1.98, "lower_mark_eV": -4.8, "upper_mark_eV": -0.4}, "Si 3p": {"electrons_per_atom": 3.0, "centre_eV": -3.9, "lower_mark_eV": -6.9, "upper_mark_eV": -1.9}}, "states_at_the_fermi_level_per_eV_per_atom": 0.54, "mean_states_per_eV_per_atom_in_ranges_from_the_fermi_level": {"−1.5 to 0 eV": 0.64, "−0.3 to 0 eV": 0.58, "0 to 0.3 eV": 0.6, "0 to 1.5 eV": 0.82}, "shares_at_the_fermi_level_percent": {"V 3d": 72, "Ta 5d": 17, "Si 3p": 4, "the rest": 6}, "states_at_the_fermi_level_per_eV_per_atom_of_its_element": {"Ta 5d": 0.48, "V 3d": 0.89, "Si 3p": 0.063}}, "structure": {"cell": {"a": 7.262, "c": 4.871}, "sites": [["Ta", "3f", 0.2343, 0, 0], ["V", "3g", 0.7454, 0, 0.5], ["V", "4h", "1/3", "2/3", 0.2515], ["Si", "3f", 0.5929, 0, 0], ["Si", "3g", 0.3946, 0, 0.5]], "relaxed_in": "r²SCAN", "starting_structure": "a calculated one from the Materials Project"}, "ground_state": {"method": "r²SCAN", "program": "our DFT code", "energy_above_hull_meV_per_atom": 21, "magnetic_order": "ferromagnetic"}, "notes_on_the_results": {"notes": ["Within 1.5 eV of the Fermi level the density of states, per eV and atom and averaged over about 0.1 eV, is highest (1.05) at +1.40 eV. Within 1.5 eV of the Fermi level it is lowest (0.49) at −1.10 eV."]}, "run_times": {"this_property": ["Our DFT code, r²SCAN single point with density of states (16 atoms, 252 k-points, 1,694-point k-mesh for the density of states, spin-polarised): 78 s on 16 vCPUs (AMD EPYC)."]}}